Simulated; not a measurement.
{"formula": "SrBi2Ta2O9", "space_group": "Cmc2_1", "property": "second-order optical susceptibility", "method": {"name": "r²SCAN perturbation theory to third order, for the electrons at low frequency with the ions held", "program": "The DFT code, with our own scripts for the figures over directions", "known_error": "In our tests on 17 crystals with gaps over 1.5 eV in r²SCAN, a main entry was typically 15% from the one measured with infrared light and at worst 3 times it, in NaNO₂, and small entries were far rougher."}, "notes": ["The response has local fields but no excitons, and keeps r²SCAN's own gap, which is about 2.9 eV on its k-mesh, though a mesh can miss the band edges.", "d is half of χ⁽²⁾, in Voigt's notation with x, y and z along a, b and c. Symmetry, and Kleinman's at low frequency, gives the entries that aren't listed, and all change sign in the inverted crystal.", "A powder's d is Kurtz and Perry's root mean square over orientations, which ignores phase matching. The largest d is a size, without its sign.", "A direction in square brackets is a lattice vector's.", "Where a cation has a lone pair, as Pb, Bi and Sn can, r²SCAN can greatly overstate the polar distortion, as it did in PbTiO₃ and Sn₂P₂S₆.", "The tests that give the known error had no compound of Bi.", "The values leave out spin–orbit coupling."], "structure": {"cell": {"a": 25.135, "b": 5.552, "c": 5.558}, "sites": [["Sr", "4a", 0, 0.2479, 0], ["Bi", "8b", 0.1999, 0.2819, 0.0868], ["Ta", "8b", 0.0833, 0.2521, 0.497], ["O", "4a", 0, 0.2068, 0.4828], ["O", "8b", 0.0675, 0.491, 0.7453], ["O", "8b", 0.0836, 0.0133, 0.2252], ["O", "8b", 0.1567, 0.3169, 0.4772], ["O", "8b", 0.2502, 0.0203, 0.2955]], "relaxed_in": "r²SCAN", "starting_structure": "a measured one from the Crystallography Open Database"}, "values": {"powder_d_pm_per_V": 2.77, "largest_d_with_pump_and_harmonic_polarised_alike_pm_per_V": 4.61, "light_polarised_for_that_d": "along [012]", "d_pm_per_V": {"d33": -4.43, "d32": -2.66, "d31": 0.41}, "refractive_indices_for_light_polarised": {"along a": 2.25, "along b": 2.29, "along c": 2.288}, "miller_ratio_pm_per_V": 0.038}, "measured": ["Measured on SrBi2Ta2O9 (Cmc21): refractive index 2.25 (film, at 1064 nm)."], "ground_state": {"method": "r²SCAN", "program": "dft", "energy_above_hull_meV_per_atom": 0, "magnetic_order": "none"}, "notes_on_the_results": {"notes": ["Miller's ratio is the powder's d over the cube of the mean linear susceptibility. The run bounds its own numerical error at 0.10 pm/V in an entry of d.", "The remaining notes are on the crystal's structure and ground state.", "Without spin–orbit coupling, a wide gap in r²SCAN of an oxide of Bi is typically within about 10% of the measured edge of absorption."]}, "run_times": {"this_property": ["r²SCAN DFPT Raman tensors and χ⁽²⁾ with their ground state (28 atoms, 4×4×4 k-mesh, 6×6×6 k-mesh for the field's response in a reduced basis): 58 min on 16 vCPUs (AMD EPYC)."]}}